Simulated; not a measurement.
{"formula": "BaGa2As2", "space_group": "P2_1/c", "property": "effective masses", "method": {"name": "r²SCAN+rVV10 without spin–orbit coupling or phonons, as the bare bands' conductivity masses, averaged over each edge's carriers at 300 K", "program": "The DFT code and BoltzTraP2 26.3.1", "known_error": "Our tests don't cover masses that fail their checks, or that are from a gap under 0.1 eV."}, "notes": ["The remaining notes are on the crystal's structure and ground state.", "The gap in r²SCAN+rVV10 is typically 20 to 30% too narrow, by our tests."], "caution": "Some of these results are doubtful; see the notes after them.", "values": {"electron_mass_mₑ": null, "hole_mass_mₑ": null}, "structure": {"cell": {"a": 7.475, "b": 9.888, "c": 7.627, "beta": 115.39}, "sites": [["Ba", "4e", 0.0867, 0.1009, 0.2808], ["Ga", "4e", 0.4378, 0.0137, 0.7593], ["Ga", "4e", 0.4446, 0.7101, 0.8691], ["As", "4e", 0.2351, 0.6805, 0.0488], ["As", "4e", 0.2881, 0.1106, 0.9695]], "relaxed_in": "r²SCAN+rVV10", "starting_structure": "a measured one from the Crystallography Open Database"}, "ground_state": {"method": "r²SCAN+rVV10", "program": "dft", "energy_above_hull_meV_per_atom": 0, "magnetic_order": "none"}, "notes_on_the_results": {"notes": ["Carrier masses, by BoltzTraP2 on the DFT code's bands in r²SCAN+rVV10 without spin–orbit coupling, whose gap is 1.48 eV. They are averaged over the carriers in all of a band edge's valleys at 300 K, with one relaxation time. Below, k is in the reciprocal axes of the conventional cell. The figures in these notes are only a guide, and aren't given as values.", "Electrons, whose edge lies at a point near k = (0.31, 0, −0.03): 0.34 mₑ at 4° from c, 0.58 along b and 0.73 at 4° from the normal to the bc plane, with a harmonic mean of 0.50. Their band comes within 0.02 eV of that edge at a point near k = (0.28, 0.46, −0.48). Their density-of-states mass, with all bands and valleys, is 2.49 mₑ. At the edge's own wavevector, the next band lies 0.39 eV higher. Among the states within 0.1 eV of the edge, that vertical distance falls to zero.", "Holes, whose edge lies at a point near k = (0.14, 0.28, −0.21): 0.47 mₑ at 23° from c, 0.59 along b and 1.10 at 23° from the normal to the bc plane, with a harmonic mean of 0.63. Their density-of-states mass, with all bands and valleys, is 1.65 mₑ. At the edge's own wavevector, the next band lies 0.24 eV lower. Among the states within 0.1 eV of the edge, that vertical distance falls to about 0.04 eV.", "The interpolation failed our checks on a uniform k-mesh of 120 points, so these masses are from one of 288, with any finer points near the band edges.", "These masses aren't settled, since they fail our usual checks: an interpolated band edge lies 17 meV from the calculated one.", "The remaining notes are on the crystal's structure and ground state.", "Learned potentials relaxed some other structures of this formula and put them higher, and DFT didn't calculate them, so one may still be lower."]}, "run_times": {"this_property": ["r²SCAN+rVV10 single point with band energies, 17 runs (20 atoms, 3×3×3 k-mesh): from 17 s (bands at 40 k-points) to 2.5 min (bands at 1,059 k-points) on 16 vCPUs (AMD EPYC), summing to 19 min.", "r²SCAN+rVV10 single point with band energies, 2 runs (20 atoms, 3×3×3 k-mesh): 14 s (bands at 2 k-points) and 17 s (bands at 1 k-point) on 4 vCPUs (AMD EPYC).", "BoltzTraP2, band interpolation and Boltzmann transport (20 atoms, 10 bands, 786 irreducible k-points): 30 s on 4 vCPUs (AMD EPYC).", "BoltzTraP2, band interpolation and Boltzmann transport (20 atoms, 10 bands, 2,167 irreducible k-points): 97 s on 32 vCPUs (AMD EPYC).", "Together these used 5.9 vCPU-hours."]}}